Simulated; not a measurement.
{"material": "amorphous As₁₇Ag₁₀S₇₃", "nominal_atomic_percent": {"Ag": 10.0, "As": 17.0, "S": 73.0}, "how_its_cells_were_made": "The learned potential PET-MAD-S 1.6 cooled 6 melts of about 100 atoms (starting temperature 1100 to 1200 K) at 12 to 13 K/ps, under 1 GPa and with its pressure corrected to DFT's, to 45% of their starting temperature, and then to 300 K in a few ps. VASP, in r²SCAN+rVV10 without spin, then relaxed each glass's atoms and volume at 0 K. The melts were cooled under a load, which was chosen to bring six trial glasses near their measured densities. So fast a quench leaves more disorder than a real glass has, and the composition may really crystallise or unmix.", "cell": "Number 2 of 6. One cell's values scatter about the glass's.", "atoms_in_the_cell": {"Ag": 10, "As": 18, "S": 75}, "structure": {"method": "A learned potential's quench, last relaxed in r²SCAN+rVV10 by our DFT code.", "cubic_cell_side_angstrom": 13.584, "positions_angstrom": {"Ag": [[2.42, 6.63, 9.29], [8.84, 0.7, 0.19], [5.65, 8.56, 8.87], [5.2, 3.05, 0.03], [0.31, 2.62, 7.26], [2.78, 1.35, 6.35], [12.67, 12.8, 1.41], [5.69, 7.29, 6.21], [10.07, 9.29, 1.94], [12.62, 0.77, 3.98]], "As": [[7.65, 10.51, 4.8], [6.22, 4.39, 3.18], [11.78, 9.36, 9.2], [9.4, 3.29, 3.28], [8.82, 13.01, 2.85], [13.58, 3.48, 2.05], [5.59, 13.3, 4.75], [8.16, 9.34, 11.95], [3.75, 3.63, 8.18], [11.09, 13.28, 6.55], [2.89, 5.51, 2.16], [2.05, 13.41, 2.71], [11.74, 6.17, 3.6], [4.55, 11.72, 7.56], [5.21, 8.22, 12.57], [2.31, 9.4, 4.94], [12.58, 9.52, 3.6], [12.52, 0.34, 11.74]], "S": [[7.56, 11.67, 9.5], [10.86, 11.14, 0.11], [11.22, 3.61, 8.0], [1.91, 7.1, 11.84], [10.61, 13.28, 8.84], [0.1, 4.95, 3.77], [7.2, 8.18, 4.49], [7.95, 13.33, 5.0], [6.62, 10.7, 7.88], [1.74, 1.63, 13.46], [7.13, 3.17, 1.56], [11.72, 9.68, 12.5], [10.89, 12.55, 3.39], [2.01, 12.17, 9.3], [9.57, 6.46, 7.9], [0.43, 8.22, 4.89], [1.83, 0.71, 9.64], [13.47, 6.8, 12.08], [4.78, 2.64, 3.66], [4.22, 13.39, 1.8], [10.48, 4.98, 2.16], [1.2, 2.02, 3.37], [9.07, 11.84, 12.98], [3.99, 12.06, 9.76], [4.35, 5.39, 0.27], [4.88, 4.46, 6.29], [1.74, 4.53, 7.81], [6.74, 7.75, 10.98], [2.64, 12.97, 4.75], [9.59, 11.56, 9.24], [7.92, 4.24, 4.7], [12.16, 7.74, 2.0], [9.75, 8.12, 6.73], [6.46, 0.8, 11.05], [5.89, 6.69, 0.63], [11.58, 11.02, 6.27], [1.48, 4.58, 0.7], [6.46, 0.98, 13.07], [13.35, 7.7, 8.93], [12.97, 10.55, 7.69], [6.42, 10.05, 13.19], [2.57, 3.63, 10.92], [11.92, 2.3, 12.64], [3.49, 3.52, 5.04], [8.08, 10.79, 2.58], [5.29, 0.24, 7.0], [0.91, 13.45, 12.87], [7.42, 4.52, 11.59], [6.33, 5.99, 8.27], [12.77, 6.21, 10.21], [11.38, 5.47, 7.32], [13.21, 0.39, 6.48], [3.32, 2.23, 12.09], [3.25, 7.94, 6.44], [8.26, 1.59, 10.43], [12.61, 10.63, 10.89], [4.77, 5.32, 9.45], [9.19, 7.69, 4.78], [9.99, 6.61, 12.38], [8.9, 7.89, 0.02], [11.14, 1.4, 0.75], [3.2, 8.87, 8.31], [9.16, 4.75, 12.67], [0.35, 10.79, 2.49], [2.38, 7.7, 1.91], [3.38, 10.47, 0.56], [3.67, 8.37, 3.34], [5.43, 10.99, 4.72], [7.84, 3.52, 9.84], [3.95, 12.42, 0.04], [10.06, 2.5, 6.61], [2.09, 9.15, 11.38], [1.63, 10.11, 13.12], [13.45, 1.12, 9.75], [11.08, 2.91, 4.88]]}}, "density": {"method": "The volume that VASP's r²SCAN+rVV10 gave after the learned potential's quench.", "known_error": "It was about 4% under the measured density in 32 chalcogenide glasses and films.", "g_per_cm3": 3.2}, "thermal_conductivity": {"method": "Calculated by the harmonic theory of Allen and Feldman, in r²SCAN+rVV10 without spin, by our plane-wave PAW DFT code. That relaxed the cell's atoms again at its volume, to 0.003 eV/Å, and found its force constants by perturbation theory, at 420 eV and Γ. They were interpolated to 4×4×4 wavevectors. The long-ranged forces of the Born charges are left out in this cell, where the filled and empty levels at that k-point, which may be a defect's, lie within 0.5 eV, and the levels there are smeared by 0.05 eV. A mode's diffusivity sums its couplings to the others by the heat flux, and we gave that sum's delta function a Gaussian's standard deviation of 0.53 meV, which is four spacings of the lower half of the modes. The modes have Bose–Einstein statistics, and the structure is frozen at every temperature. Anharmonicity, the long free paths of sound waves, any electrons' heat and a film's interfaces are left out.", "known_error": "It usually reads low, and it failed its check on changes. For about 35 chalcogenide glasses and films at room temperature, it gave a median of about 0.75 of the measured value, and 0.6 to 1.15 for eight in ten. Most bulk selenides read about 0.7, as did Ge₂Sb₂Te₅, the best-measured film, while one laboratory's films and two Te-rich glasses mostly read high. It followed the changes among bulk Ge–Ga–Se glasses, but among like tellurides it did worse than assuming none. Other temperatures are unchecked, and many such glasses soften or crystallise below 600 K.", "cautions": ["Some of these results are doubtful; see the notes after them."], "at_300_k_w_per_m_k": 0.202, "along_x_y_and_z_at_300_k_w_per_m_k": [0.214, 0.209, 0.183], "by_temperature_w_per_m_k": {"100 K": 0.177, "150 K": 0.191, "200 K": 0.197, "250 K": 0.2, "300 K": 0.202, "400 K": 0.204, "500 K": 0.205, "600 K": 0.205}, "notes_on_the_results": {"cautions": ["In this cell, some interpolated modes away from Γ are imaginary, and are left out."]}}, "run_times": ["r²SCAN+rVV10 relaxation, perturbation theory and Allen–Feldman sums in our DFT code (103 atoms): 2,152 s on 16 vCPUs (AMD EPYC)."]}